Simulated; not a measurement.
{"formula": "In3AsS3", "space_group": "Cm", "property": "surface energy and band edges", "of": {"face": "(0 0 1)", "terminations": ["half a plane of In, with S at 0.42 Å beneath it as cut", "half a plane of In, with S at 1.35 Å beneath it as cut"]}, "method": {"name": "r²SCAN+rVV10 on a slab", "program": "dft"}, "notes": ["The cut leaves half of one plane on each side, and a face that ends in a whole plane can have very different values.", "The cut breaks 5.4 In–S (2.50 to 2.51 Å) and 1.8 In–As (2.58 Å) bonds per nm², for the two new faces together.", "The slab's two sides differ, so its energy and stress are their means, and any pair of numbers is in the order of the terminations.", "The slab is bare and stoichiometric. A learned potential (PET-OMat) chose its cut and starting positions, from which r²SCAN+rVV10 relaxed it, with its middle held."], "caution": "Some of these results are doubtful; see the notes after them.", "structure": {"cell": {"a": 13.635, "b": 4.058, "c": 7.06, "beta": 101.59}, "sites": [["In", "2a", 0, 0, 0], ["In", "2a", 0.2192, 0, 0.7627], ["In", "2a", 0.4801, 0, 0.4857], ["As", "2a", 0.4142, 0, 0.8036], ["S", "2a", 0.1797, 0, 0.0798], ["S", "2a", 0.6669, 0, 0.5459], ["S", "2a", 0.917, 0, 0.2902]], "relaxed_in": "r²SCAN+rVV10", "starting_structure": "a calculated one, made by putting other elements into a structure from the Materials Project or the Crystallography Open Database and relaxing it with the learned potential PET-OMat", "slab": {"atoms": 28, "thickness_A": 13.8, "surface_cell": {"a": 7.11, "b": 8.12, "gamma": 106.6}}}, "values": {"mean_surface_energy_J_per_m2": null, "ionisation_energy_eV": null, "electron_affinity_eV": null}, "ground_state": {"method": "r²SCAN+rVV10", "program": "dft", "energy_above_hull_meV_per_atom": 73, "magnetic_order": "none"}, "notes_on_the_results": {"notes": ["More than 3.5 Å below the face, neighbouring atoms move 0.7 Å against each other as the slab relaxes, so it may no longer be a piece of this crystal. So its figures are unreliable, and none is given as a value.", "The remaining notes are on the crystal's structure and ground state.", "At its size, the gap in r²SCAN+rVV10 is typically 20 to 40% too narrow, by our tests, and can be under half the real one."], "on_the_method": {"known_error": "None applies, since it gives no value."}}, "run_times": {"this_property": ["The learned potential PET-OMat, first guess at the structure, which DFT may not use (7 atoms): 16 s on 4 vCPUs (Intel Xeon).", "The learned potential PET-OMat, screening and relaxations of candidate slabs, 3 runs (at most 128 atoms): from 50 s (1 face) to 6.5 min (15 faces) on 16 vCPUs (AMD EPYC), summing to 8.4 min.", "r²SCAN+rVV10 relaxation in a fixed cell, 2 runs (cell with vacuum): 5 s (42 atoms, 8 k-points, 6 steps) and 6 s (28 atoms, 12 k-points, 7 steps) on one H100 GPU.", "r²SCAN+rVV10 relaxation in a fixed cell, 3 runs (cell with vacuum): from 33 s (28 atoms, 36 k-points, 2 steps) to 76 s (63 atoms, 8 k-points, 9 steps) on 16 vCPUs (AMD EPYC), summing to 2.4 min.", "r²SCAN+rVV10 relaxation in a fixed cell (21 atoms, 18 k-points, cell with vacuum, 6 steps): 63 s on 4 vCPUs (AMD EPYC 9R45).", "r²SCAN+rVV10 single point, 6 runs: from 31 s (7 atoms, 204 k-points) to 3.4 min (42 atoms, 12 k-points, cell with vacuum) on 4 vCPUs, summing to 9.7 min.", "r²SCAN+rVV10 single point, 13 runs: from 8 s (14 atoms, 98 k-points) to 6.9 min (56 atoms, 56 k-points, cell with vacuum) on 16 vCPUs, summing to 20 min.", "r²SCAN+rVV10 single point with band energies, 2 runs (cell with vacuum): 2.3 min (28 atoms, 84 k-points, bands at 24 k-points) and 3.8 min (63 atoms, 12 k-points, bands at 17 k-points) on 16 vCPUs (Intel Xeon).", "r²SCAN+rVV10 single point with band energies, 2 runs (7 atoms, bands at 1 k-point): 12 s (80 k-points) and 14 s (96 k-points) on 4 vCPUs (Intel Xeon).", "HSE06 single point with band energies (7 atoms, 80 k-points, bands at 1 k-point): 10 s on 16 vCPUs (AMD EPYC).", "HSE06 single point (21 atoms, 15 k-points, cell with vacuum): 62 s on 16 vCPUs (AMD EPYC).", "Together these used 11 vCPU-hours and 11 s of an H100.", "These runs were for 4 cuts of its faces together."]}}